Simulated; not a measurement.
{"formula": "KGdF4", "space_group": "Pnma", "property": "Bader charges", "method": {"name": "r²SCAN, with Bader's analysis of the density", "program": "our DFT code", "known_error": "In our tests on over 100 crystals, our DFT code's and VASP's mean charges of an element differed by 0.01 e in the median, and by about 0.3 e at most, in perchlorates, where our DFT code's match a calculation with all the electrons."}, "notes": ["A Bader charge is not an oxidation state: in a salt it's usually smaller, and in an alloy it also counts how the atoms share the space.", "Our own script averages the atoms' charges, and gives any maximum of the density on a bond between two like atoms of a non-metal or metalloid to those atoms.", "The remaining notes are on the crystal's structure and ground state.", "The gap of a halide in r²SCAN is typically 25 to 35% too narrow, by our tests.", "r²SCAN can choose the wrong magnetic order, or give one to a crystal that really has none."], "caution": "The crystal's structure or ground state is in some doubt; see the notes after the results.", "values": {"mean_charges_e": {"K": 0.89, "Gd": 2.35, "F": -0.81}, "mean_basin_volumes_Å3": {"K": 18.0, "Gd": 13.5, "F": 13.7}}, "structure": {"cell": {"a": 6.139, "b": 3.647, "c": 15.397}, "sites": [["K", "4c", 0.2234, 0.25, 0.2019], ["Gd", "4c", 0.2512, 0.25, 0.9402], ["F", "4c", 0.0042, 0.25, 0.0578], ["F", "4c", 0.092, 0.25, 0.8091], ["F", "4c", 0.1057, 0.25, 0.3673], ["F", "4c", 0.1353, 0.25, 0.5371]], "relaxed_in": "r²SCAN", "starting_structure": "a calculated one from the Materials Project"}, "ground_state": {"method": "r²SCAN", "program": "our DFT code", "energy_above_hull_meV_per_atom": 0, "magnetic_order": "ferromagnetic", "kind_of_order_is_decided_in_this_method": false}, "notes_on_the_results": {"notes": ["The remaining notes are on the crystal's structure and ground state.", "The magnetic order is undecided, since the lowest states are too close to rank with confidence."]}, "run_times": {"this_property": ["Our DFT code, r²SCAN single point with Bader charges (24 atoms, 120 k-points, spin-polarised): 94 s on 16 vCPUs (Intel Xeon)."]}}